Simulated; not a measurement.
{"material": "amorphous SiO₂/largely crystalline HfO₂ with an oxide layer of 75% Zr and 25% La", "family": "dipole layers between amorphous silica and largely crystalline hafnia", "design": {"dopant": "La", "codopant": "Zr", "share": 75}, "added_cations_1e14_per_cm2": {"La": 1.81, "Zr": 5.44}, "method": "Learned potentials made this structure. NEP89 quenched the two films, and PET-MAD relaxed them, and then, with every mass set to 25 u, melted the middle of the stack at 5000 K, held it at 3200 K for 4.5 ps, cooled it to 1400 K in 9 ps and then to 100 K, and relaxed it. r²SCAN at 500 eV (PAW, Γ point, dipole correction) then relaxed it for up to 12 steps, towards 0.12 eV/Å. Atoms tagged 0 stayed where the potentials put them, and those tagged 2 moved as one body. The undoped stacks' and crystalline oxides' values were calculated beforehand in the DFT code, with the same PAW files. A threshold shift is the vacuum step of a blank, which is the same stack with a layer of HfO₂, less this stack's.", "check_against_measurements": "This method missed its check: for six elements, differences between mean shifts were 0.32 V off, where 0.25 was allowed and predicting no change gives 0.44. That supports a large change's direction, and not its size. The other quantities are unchecked. No measured shift was compared for Zr.", "limits": "There is no silicon channel, gate metal or fixed charge, and the layer was put at the interface by hand. The potentials have no explicit long-range electrostatics. PET-MAD's energies favour large dipoles more than r²SCAN's do, so it probably exaggerates differences between layers. The slab's free faces can set its gap. The melt's height is fixed by an assumed volume for each oxide, which the added thickness mostly repeats.", "note": "This is one small glass. Its step scatters from glass to glass by 0.6 to 1.2 V, depending on the layer, so only the mean of many is a prediction. A state's shares are as the DFT code divides it among the atoms, and another division would give other shares.", "zero_of_the_shifts": "The blank only adds HfO₂ to HfO₂, which should shift nothing, yet its vacuum step lies 0.26 ± 0.05 V from that of the stack with no layer, for an unknown cause. So the zero of these shifts is unsure by about that much, and those from the blank were mostly more negative than the measured ones. This layer's mean shift is negative from the blank and positive from the stack with no layer, so the calculation doesn't show which way it moves a threshold.", "threshold_shift_of_all_cells_V": {"mean": -0.254, "standard_error": 0.067, "cells": 128, "mean_from_the_stack_with_no_layer": 0.01}, "r2SCAN": {"vacuum_step_hafnia_less_silica_eV": -1.57, "slab_gap_eV": 4.114, "highest_filled_state_shares": {"Si": 0.0, "O": 0.96, "Hf": 0.02, "Zr": 0.02, "La": 0.01}, "lowest_empty_state_shares": {"Si": 0.0, "O": 0.44, "Hf": 0.56, "Zr": 0.0, "La": 0.0}, "threshold_shift_V": 0.03, "largest_force_left_eV_per_angstrom": 0.094, "dopants": {"La": {"effective_coordination_number": 6.16, "oxygen_bond_angstrom": 2.468, "share_of_its_oxygens_on_Si": 0.27, "share_of_its_oxygens_on_Hf": 0.55}, "Zr": {"effective_coordination_number": 4.85, "oxygen_bond_angstrom": 2.041, "share_of_its_oxygens_on_Si": 0.17, "share_of_its_oxygens_on_Hf": 0.62}}, "Si_O_Si_bridges": 45, "oxygens_on_one_Si": 6, "O_O_bonds": 0}, "structure_from_the_learned_potentials": {"cell_angstrom": [10.5, 10.5, 30.0], "elements": "Si O Si O O O O Si Si Si O Si Si O O O O O Si O O O Si Si O O Si O O Si Si O Si O O O O O Si O O Si O O O O O Si Si O O O O Si Si O O O O O O Si Si O O O O Si O Si O O O Hf Hf O Hf Hf O Hf Hf O O O O O O O O O Hf Hf Hf O O O O O O O Hf Hf Hf Hf O O O O Hf O O O Hf O O Hf O O O O O Hf O O O O O Hf O O O O Hf O Hf Hf Hf Hf O O O O O Hf O Zr O O O O La O Zr Zr O O O O O Zr Zr La O O Zr O O", "tags": "11111001000011011001110101010110000100111000010100101100000111001011101122211121121121111122211112121112121211111212221211212212111211111211122111111111111111111111111", "positions_angstrom": [[6.46, 6.78, 9.94], [9.278, 5.493, 14.83], [1.95, 4.397, 10.908], [5.836, 10.128, 12.002], [7.324, 0.49, 10.075], [4.228, 0.771, 6.228], [3.615, 0.023, 8.583], [10.302, 6.342, 10.362], [8.544, 1.323, 6.344], [1.654, 8.799, 6.848], [7.317, 7.693, 6.325], [6.32, 3.353, 6.38], [7.905, 4.524, 11.016], [7.474, 3.35, 10.015], [10.498, 6.438, 8.77], [9.12, 5.278, 10.384], [8.334, 3.912, 12.466], [3.289, 8.769, 6.679], [4.272, 9.977, 7.198], [6.915, 8.171, 10.577], [0.268, 9.956, 12.374], [6.762, 4.952, 16.618], [1.027, 1.058, 6.06], [5.999, 3.048, 9.396], [3.034, 5.487, 8.245], [5.381, 1.968, 10.434], [7.544, 6.204, 6.968], [9.962, 7.72, 11.125], [8.376, 9.32, 8.208], [6.371, 0.984, 11.286], [8.859, 2.361, 12.732], [3.107, 3.1, 7.354], [0.102, 6.146, 7.19], [7.594, 2.522, 5.796], [7.888, 10.376, 5.928], [9.979, 1.893, 11.637], [9.104, 5.886, 6.661], [1.35, 9.315, 8.39], [0.256, 0.547, 11.132], [9.834, 10.407, 9.989], [0.964, 5.645, 11.204], [2.081, 4.222, 7.89], [1.308, 1.248, 7.665], [0.946, 4.78, 6.882], [2.177, 1.953, 5.281], [2.045, 3.362, 12.106], [8.712, 1.345, 7.989], [6.768, 8.768, 12.103], [7.343, 9.203, 6.928], [6.665, 4.953, 6.388], [8.281, 9.267, 12.462], [1.139, 9.95, 5.801], [5.751, 10.05, 15.127], [4.07, 5.532, 9.477], [8.544, 0.18, 9.112], [5.803, 9.532, 7.32], [6.145, 2.661, 7.859], [0.892, 7.412, 6.54], [7.179, 6.339, 8.547], [7.391, 1.575, 12.5], [1.571, 3.785, 9.406], [9.767, 8.635, 12.456], [2.012, 0.276, 8.776], [4.918, 3.121, 5.543], [3.376, 5.17, 10.865], [10.025, 1.533, 5.699], [1.668, 0.724, 10.318], [10.404, 6.667, 14.946], [5.167, 4.389, 9.272], [3.613, 2.255, 6.054], [4.878, 6.916, 9.597], [6.241, 7.719, 13.156], [2.008, 9.654, 22.87], [9.014, 7.983, 24.0], [0.275, 5.546, 22.392], [0.278, 6.405, 20.418], [8.996, 2.66, 21.773], [0.138, 5.885, 18.332], [9.024, 4.556, 22.897], [3.783, 4.667, 19.203], [5.548, 7.985, 20.342], [7.265, 6.738, 24.128], [5.767, 4.406, 18.929], [7.33, 1.166, 21.61], [5.512, 1.59, 23.574], [0.615, 1.912, 16.726], [7.074, 2.144, 17.803], [2.373, 3.852, 15.164], [4.467, 2.239, 15.546], [5.721, 7.36, 18.476], [3.755, 0.255, 23.407], [7.256, 0.254, 23.419], [5.512, 7.991, 23.993], [1.871, 9.897, 18.959], [3.79, 3.682, 21.1], [1.915, 1.194, 13.964], [1.799, 4.481, 18.885], [3.767, 9.177, 24.71], [1.872, 1.778, 19.821], [9.015, 1.586, 23.59], [0.254, 0.459, 19.74], [3.078, 2.672, 13.666], [3.627, 0.735, 19.378], [3.775, 5.549, 22.39], [3.744, 6.304, 20.419], [2.014, 1.59, 23.572], [5.535, 1.303, 19.901], [2.003, 7.084, 22.193], [7.171, 5.816, 18.416], [3.682, 1.167, 21.579], [9.123, 1.78, 19.799], [4.128, 10.007, 17.72], [1.982, 2.642, 21.765], [5.525, 4.563, 22.887], [8.934, 4.768, 18.393], [0.254, 0.252, 23.417], [5.505, 7.083, 22.188], [3.764, 6.736, 24.131], [4.753, 1.914, 12.916], [0.26, 9.172, 24.719], [3.768, 2.53, 18.235], [7.41, 0.749, 19.208], [7.254, 9.176, 24.719], [3.821, 9.032, 20.367], [2.024, 4.56, 22.889], [0.265, 6.732, 24.137], [7.263, 3.65, 21.325], [7.28, 5.547, 22.39], [0.26, 3.654, 21.379], [9.284, 9.899, 18.783], [8.876, 7.289, 18.603], [5.514, 9.656, 22.858], [5.616, 3.25, 16.954], [3.801, 4.799, 17.109], [2.024, 3.342, 17.088], [8.932, 8.111, 20.394], [5.605, 2.509, 21.703], [2.011, 7.986, 23.999], [7.008, 9.853, 17.741], [9.484, 2.136, 14.186], [0.268, 1.143, 21.651], [9.017, 7.08, 22.192], [9.008, 9.65, 22.873], [1.969, 8.027, 20.324], [0.542, 4.67, 16.793], [5.912, 1.364, 14.39], [9.19, 10.198, 15.645], [1.391, 9.676, 15.931], [6.729, 5.644, 11.138], [9.968, 7.816, 13.825], [6.906, 5.921, 14.305], [1.483, 6.448, 14.69], [5.63, 8.848, 16.638], [8.776, 8.845, 16.955], [4.662, 5.271, 14.199], [7.192, 9.163, 20.412], [10.248, 7.304, 16.487], [7.277, 7.686, 16.175], [7.248, 6.418, 20.49], [0.384, 0.694, 15.118], [2.495, 8.841, 17.201], [8.987, 3.474, 16.324], [0.242, 9.079, 20.745], [1.801, 7.317, 18.44], [3.257, 5.798, 15.346], [6.944, 2.843, 15.253], [3.872, 7.677, 16.198]]}, "structure_after_r2SCAN": {"cell_angstrom": [10.5, 10.5, 30.0], "elements": "Si O Si O O O O Si Si Si O Si Si O O O O O Si O O O Si Si O O Si O O Si Si O Si O O O O O Si O O Si O O O O O Si Si O O O O Si Si O O O O O O Si Si O O O O Si O Si O O O Hf Hf O Hf Hf O Hf Hf O O O O O O O O O Hf Hf Hf O O O O O O O Hf Hf Hf Hf O O O O Hf O O O Hf O O Hf O O O O O Hf O O O O O Hf O O O O Hf O Hf Hf Hf Hf O O O O O Hf O Zr O O O O La O Zr Zr O O O O O Zr Zr La O O Zr O O", "tags": "11111001000011011001110101010110000100111000010100101100000111001011101122211121121121111122211112121112121211111212221211212212111211111211122111111111111111111111111", "positions_angstrom": [[6.44, 6.789, 9.919], [9.052, 5.457, 14.741], [1.902, 4.422, 10.892], [5.754, 10.111, 11.939], [7.305, 0.48, 10.049], [4.228, 0.771, 6.228], [3.615, 0.023, 8.583], [10.255, 6.341, 10.348], [8.544, 1.323, 6.344], [1.654, 8.799, 6.848], [7.317, 7.693, 6.325], [6.32, 3.353, 6.38], [7.874, 4.522, 10.974], [7.417, 3.33, 10.017], [10.498, 6.438, 8.77], [9.098, 5.243, 10.333], [8.281, 3.904, 12.424], [3.289, 8.769, 6.679], [4.272, 9.977, 7.198], [6.894, 8.183, 10.536], [0.2, 9.936, 12.37], [6.534, 4.947, 16.457], [1.027, 1.058, 6.06], [5.951, 3.042, 9.384], [3.034, 5.487, 8.245], [5.31, 1.92, 10.35], [7.544, 6.204, 6.968], [9.866, 7.716, 11.092], [8.376, 9.32, 8.208], [6.3, 0.956, 11.214], [8.767, 2.342, 12.67], [3.107, 3.1, 7.354], [0.102, 6.146, 7.19], [7.594, 2.522, 5.796], [7.888, 10.376, 5.928], [9.913, 1.873, 11.606], [9.104, 5.886, 6.661], [1.35, 9.315, 8.39], [0.235, 0.537, 11.13], [9.83, 10.388, 9.98], [0.915, 5.666, 11.21], [2.081, 4.222, 7.89], [1.308, 1.248, 7.665], [0.946, 4.78, 6.882], [2.177, 1.953, 5.281], [1.965, 3.363, 12.062], [8.712, 1.345, 7.989], [6.704, 8.767, 12.059], [7.343, 9.203, 6.928], [6.665, 4.953, 6.388], [8.2, 9.318, 12.412], [1.139, 9.95, 5.801], [5.574, 10.01, 14.96], [4.047, 5.541, 9.486], [8.544, 0.18, 9.112], [5.803, 9.532, 7.32], [6.145, 2.661, 7.859], [0.892, 7.412, 6.54], [7.179, 6.339, 8.547], [7.295, 1.578, 12.432], [1.546, 3.796, 9.394], [9.664, 8.639, 12.413], [2.012, 0.276, 8.776], [4.918, 3.121, 5.543], [3.326, 5.199, 10.862], [10.025, 1.533, 5.699], [1.653, 0.714, 10.325], [10.193, 6.61, 14.853], [5.135, 4.389, 9.294], [3.613, 2.255, 6.054], [4.86, 6.921, 9.591], [6.194, 7.692, 13.091], [1.746, 9.678, 22.68], [8.752, 8.006, 23.811], [0.013, 5.57, 22.202], [0.005, 6.44, 20.25], [8.736, 2.681, 21.587], [-0.095, 5.884, 18.183], [8.761, 4.58, 22.708], [3.565, 4.703, 19.04], [5.294, 8.001, 20.159], [7.002, 6.761, 23.938], [5.542, 4.418, 18.755], [7.069, 1.186, 21.426], [5.25, 1.614, 23.385], [0.418, 1.828, 16.668], [6.832, 2.132, 17.62], [2.168, 3.79, 15.098], [4.304, 2.178, 15.4], [5.449, 7.375, 18.3], [3.493, 0.279, 23.218], [6.994, 0.278, 23.229], [5.249, 8.015, 23.804], [1.624, 9.909, 18.766], [3.539, 3.701, 20.922], [1.769, 1.182, 13.857], [1.576, 4.512, 18.76], [3.504, 9.201, 24.521], [1.62, 1.807, 19.623], [8.752, 1.61, 23.401], [0.006, 0.492, 19.535], [2.973, 2.639, 13.617], [3.382, 0.746, 19.178], [3.512, 5.573, 22.201], [3.516, 6.328, 20.249], [1.751, 1.614, 23.383], [5.284, 1.291, 19.715], [1.741, 7.107, 22.004], [6.93, 5.859, 18.216], [3.416, 1.182, 21.386], [8.861, 1.792, 19.611], [3.899, 9.978, 17.546], [1.718, 2.663, 21.571], [5.263, 4.587, 22.698], [8.679, 4.8, 18.256], [-0.009, 0.276, 23.228], [5.243, 7.106, 21.998], [3.502, 6.759, 23.941], [4.628, 1.884, 12.797], [-0.002, 9.196, 24.529], [3.542, 2.524, 18.052], [7.157, 0.735, 19.027], [6.992, 9.199, 24.529], [3.564, 9.049, 20.201], [1.762, 4.584, 22.699], [0.003, 6.755, 23.947], [7.001, 3.669, 21.156], [7.017, 5.571, 22.2], [-0.005, 3.68, 21.194], [9.033, 9.905, 18.617], [8.628, 7.316, 18.443], [5.251, 9.679, 22.669], [5.386, 3.256, 16.783], [3.576, 4.811, 16.973], [1.768, 3.316, 16.999], [8.688, 8.146, 20.221], [5.346, 2.525, 21.513], [1.748, 8.01, 23.809], [6.777, 9.841, 17.558], [9.345, 2.116, 14.137], [0.014, 1.167, 21.456], [8.755, 7.103, 22.003], [8.746, 9.674, 22.683], [1.715, 8.074, 20.157], [0.283, 4.618, 16.678], [5.786, 1.329, 14.248], [9.007, 10.186, 15.506], [1.197, 9.581, 15.713], [6.717, 5.656, 11.126], [9.78, 7.787, 13.765], [6.72, 5.764, 14.121], [1.255, 6.349, 14.561], [5.404, 8.805, 16.457], [8.542, 8.83, 16.8], [4.44, 5.109, 14.069], [6.933, 9.188, 20.235], [10.056, 7.265, 16.384], [7.06, 7.624, 16.067], [6.974, 6.442, 20.303], [0.232, 0.657, 15.0], [2.278, 8.803, 17.038], [8.746, 3.411, 16.259], [-0.008, 9.122, 20.572], [1.573, 7.316, 18.301], [3.047, 5.747, 15.195], [6.746, 2.891, 15.073], [3.642, 7.641, 16.017]]}, "run_times": ["melt and quench of 2 cells with the learned potential PET-MAD, 64 runs (167 atoms): 2,457 to 5,868 s each on 4 vCPUs (AMD EPYC, Intel Xeon).", "r²SCAN relaxation, 128 runs (167 atoms): 83 to 925 s each on 16 vCPUs (AMD EPYC, Intel Xeon).", "HSE06 single point, 4 runs (167 atoms): 431 to 597 s each on 16 vCPUs (AMD EPYC)."]}